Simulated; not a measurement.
{"formula": "Fr2NaBiBr6", "space_group": "Fm-3m", "property": "Bader charges", "method": {"name": "r²SCAN+rVV10, with Bader's analysis of the density", "program": "our DFT code", "known_error": "In our tests on over 100 crystals, our DFT code's and VASP's mean charges of an element differed by 0.01 e in the median, and by about 0.3 e at most, in perchlorates, where our DFT code's match a calculation with all the electrons."}, "notes": ["A Bader charge is not an oxidation state: in a salt it's usually smaller, and in an alloy it also counts how the atoms share the space.", "Our own script averages the atoms' charges, and gives any maximum of the density on a bond between two like atoms of a non-metal or metalloid to those atoms.", "The values leave out spin–orbit coupling.", "The remaining notes are on the crystal's structure and ground state.", "Nearly all the compounds of Fr from which the hull is built are copies of like elements' compounds, so a missing competing phase is likelier than usual.", "Without spin–orbit coupling, the gap in r²SCAN+rVV10 of a compound of Pb, Bi or Po can be far wider than the real one, as it is in PbTe and Bi₂Te₃.", "With spin–orbit coupling a gap in r²SCAN+rVV10 is usually too narrow, so it needn't be nearer the real one than the gap without."], "structure": {"cell": {"a": 11.373}, "sites": [["Fr", "8c", 0.25, 0.25, 0.25], ["Na", "4a", 0, 0, 0], ["Bi", "4b", 0.5, 0.5, 0.5], ["Br", "24e", 0.2505, 0, 0]], "relaxed_in": "r²SCAN+rVV10", "starting_structure": "a guess, made by putting other elements into another crystal's structure, with its cell estimated from like compounds, by learned potentials and a fit to DFT's volumes"}, "values": {"mean_charges_e": {"Fr": 0.88, "Na": 0.87, "Bi": 1.55, "Br": -0.7}, "mean_basin_volumes_Å3": {"Fr": 45.6, "Na": 9.0, "Bi": 21.0, "Br": 41.0}}, "ground_state": {"method": "r²SCAN+rVV10", "program": "our DFT code", "energy_above_hull_meV_per_atom": 1, "magnetic_order": "none"}, "run_times": {"this_property": ["Our DFT code, r²SCAN+rVV10 single point with Bader charges (10 atoms, 5×5×5 k-mesh): 27 s on 4 vCPUs (Intel Xeon)."]}}